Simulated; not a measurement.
{"formula": "RhPt7Bi2Sb2", "space_group": "I4/mmm", "property": "electric field gradients and quadrupole couplings", "method": {"name": "r²SCAN", "program": "dft", "known_error": "These runs use the DFT code's usual PAW data, as the ground state did."}, "notes": ["Spin–orbit coupling is left out, which can move the gradients at and beside Pt, Bi and Sb. In our tests it moved some heavy elements' by next to nothing, and Bi's in Bi₂Se₃ by over half.", "The gradients are those of the magnetic state, whose order, uneven filling of the orbitals or slight distortion can give a site a gradient or an asymmetry that the structure's symmetry forbids. Where it makes a site's atoms differ, the largest is given. An NQR line leaves out the hyperfine field of that order, which would split it.", "The remaining notes are on the crystal's structure and ground state.", "The magnetic orders were compared without spin–orbit coupling, which is strong on Rh, and can change which is lowest.", "r²SCAN can give a metal moments that are too large, or that the real one lacks, and can choose the wrong order."], "caution": "Some of these results are doubtful; see the notes after them.", "values": {"sites": {"Rh": {"Vzz_1e21_V_per_m2": 3.33, "asymmetry": 0.0}, "Pt1": {"Vzz_1e21_V_per_m2": null}, "Pt2": {"Vzz_1e21_V_per_m2": -18.5, "asymmetry": 0.0}, "Pt3": {"Vzz_1e21_V_per_m2": 6.03, "asymmetry": 0.22}, "Bi": {"Vzz_1e21_V_per_m2": -11.9, "asymmetry": 0.0, "Vzz_axis": "along c (towards a neighbouring Pt)", "isotope": "209Bi", "quadrupole_coupling_size_MHz": 121, "highest_NQR_line_MHz": 20.2}, "Sb": {"Vzz_1e21_V_per_m2": -19.6, "asymmetry": 0.0, "isotope": "121Sb", "quadrupole_coupling_size_MHz": 257, "highest_NQR_line_MHz": 77.2}}}, "structure": {"cell": {"a": 3.976, "c": 31.609}, "sites": [["Rh", "2a", 0, 0, 0], ["Pt", "2b", 0, 0, 0.5], ["Pt", "4e", 0, 0, 0.301], ["Pt", "8g", 0, 0.5, 0.0622], ["Bi", "4e", 0, 0, 0.213], ["Sb", "4e", 0, 0, 0.3833]], "relaxed_in": "r²SCAN", "starting_structure": "a calculated one from the Alexandria database"}, "ground_state": {"method": "r²SCAN", "program": "dft", "energy_above_hull_meV_per_atom": 46, "magnetic_order": "antiferromagnetic"}, "notes_on_the_results": {"notes": ["The gradients are for atoms at rest. Vzz is the tensor's principal value of largest size. A coupling is the size of eQVzz/h, for the isotope's tabulated quadrupole moment Q (Stone, IAEA, INDC(NDS)-0833, 2021, and for Bi arXiv:2503.19488). A site's number counts its element's sites in the structure's order.", "In 10²¹ V/m², Vzz comes out as −0.32 (asymmetry 0.00) at Pt1. That isn't given as a value, since it changes much with the k-points.", "By Löwdin's projections in the DFT code, Bi's p orbital along the axis of Vzz holds 1.04 electrons, and the two across it 1.02 each on average. These counts move charge from anions to cations, so they compare only between sites with like neighbours, and to about 0.03 electron. In our tests an imbalance of under 0.2 electron followed the gradient poorly.", "The gradient at Pt2 and Pt3 is what is left of large parts that cancel.", "At Rh, Pt2, Pt3 and Sb, a coarser mesh of k-points may change the gradient by up to a quarter, or by 0.04 × 10²¹ V/m² where it is small.", "We haven't compared a gradient at Pt2 and Pt3 with measurement, so the known error doesn't cover it."]}, "run_times": {"this_property": ["r²SCAN single point with electric field gradients (24 atoms, 392 k-points, spin-polarised): 2.0 min on 16 vCPUs (Intel Xeon).", "r²SCAN single point with electric field gradients on a coarser k-mesh as a check (24 atoms, 196 k-points, spin-polarised): 2.4 min on 16 vCPUs (Intel Xeon).", "r²SCAN single point (24 atoms, 200 k-points, spin-polarised): 87 s on 16 vCPUs (AMD EPYC).", "Together these used 94 vCPU-minutes."]}}